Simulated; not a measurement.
{"formula": "C2H5AgN2O5", "space_group": "P2_1/c", "property": "Bader charges", "method": {"name": "r²SCAN+rVV10, with Bader's analysis of the density", "program": "our DFT code", "known_error": "In our tests on over 100 crystals, our DFT code's and VASP's mean charges of an element differed by 0.01 e in the median, and by about 0.3 e at most, in perchlorates, where our DFT code's match a calculation with all the electrons."}, "notes": ["Sites are numbered by element in the order of the structure's list, and are given only where an element's atoms differ by 0.05 e or more.", "A Bader charge is not an oxidation state: in a salt it's usually smaller, and in an alloy it also counts how the atoms share the space.", "Our own script averages the atoms' charges, and gives any maximum of the density on a bond between two like atoms of a non-metal or metalloid to those atoms.", "The remaining notes are on the crystal's structure and ground state.", "r²SCAN+rVV10 puts Cu's and Ag's filled d levels too high, so such a compound's gap is typically 0.8 to 1.5 eV too narrow, and can close."], "values": {"mean_charges_e": {"Ag": 0.69, "C": 1.01, "O": -0.84, "N": -0.13, "H": 0.35}, "charges_of_unlike_sites_e": {"C1": 1.72, "C2": 0.29, "O1": -0.59, "O2": -1.23, "O3": -0.59, "O4": -0.57, "O5": -1.24, "N1": 0.89, "N2": -1.15, "H1": 0.5, "H2": 0.51, "H3": 0.1, "H4": 0.13, "H5": 0.52}, "mean_basin_volumes_Å3": {"Ag": 18.9, "C": 5.9, "O": 14.0, "N": 8.8, "H": 3.4}}, "structure": {"cell": {"a": 5.503, "b": 19.049, "c": 5.261, "beta": 100.06}, "sites": [["Ag", "4e", 0.1722, 0.0168, 0.3527], ["C", "4e", 0.3403, 0.5729, 0.3658], ["C", "4e", 0.4668, 0.1142, 0.9558], ["O", "4e", 0.0244, 0.1389, 0.581], ["O", "4e", 0.1331, 0.5642, 0.4298], ["O", "4e", 0.1932, 0.7083, 0.1964], ["O", "4e", 0.208, 0.211, 0.358], ["O", "4e", 0.4093, 0.547, 0.1686], ["N", "4e", 0.0131, 0.1867, 0.4139], ["N", "4e", 0.4249, 0.6594, 0.7233], ["H", "4e", 0.339, 0.7025, 0.6302], ["H", "4e", 0.2888, 0.6347, 0.8031], ["H", "4e", 0.3406, 0.0772, 0.8421], ["H", "4e", 0.3593, 0.1467, 0.0657], ["H", "4e", 0.4401, 0.1771, 0.6273]], "relaxed_in": "r²SCAN+rVV10", "starting_structure": "a measured one from the Crystallography Open Database"}, "ground_state": {"method": "r²SCAN+rVV10", "program": "our DFT code", "energy_above_hull_meV_per_atom": 376, "magnetic_order": "none"}, "notes_on_the_results": {"notes": ["The remaining notes are on the crystal's structure and ground state.", "Its volume ends 6% smaller than in the measured structure from which it began. The calculation leaves out thermal and zero-point expansion."]}, "run_times": {"this_property": ["Our DFT code, r²SCAN+rVV10 single point with Bader charges (60 atoms, 70 k-points): 51 s on 16 vCPUs (AMD EPYC)."]}}